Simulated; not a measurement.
{"formula": "BaHg2O2Cl2", "space_group": "P4/mbm", "property": "lattice thermal conductivity", "of": {"temperature_K": 300}, "method": {"name": "the phonons' Boltzmann equation with three-phonon, four-phonon and isotope scattering, and wave-like tunnelling between branches, on forces from r²SCAN", "program": "The DFT code, phono3py 4.13 and FourPhonon 1.3, with our own scripts for the force constants", "known_error": "In our test of r²SCAN near 300 K on 7 crystals with such strongly damped phonons, it was typically a factor of 1.4 from the measured value, and mostly too low."}, "notes": ["The crystal is taken as perfectly ordered, and any mixing of its elements on one kind of site, as in a solid solution, would usually lower the conductivity, and greatly if their masses differ widely.", "The conductivity is a mean over directions, for the perfect lattice as it is at 0 K, whether or not that survives to this temperature.", "The force constants were fitted to the forces in 50 randomly displaced supercells, with Born charges found by perturbation theory with r²SCAN.", "The strongest bonds set the cubic forces' share, which says little of a loosely held atom.", "The carriers' medians are weighted by the heat that each mode carries, and that of the free path needn't be the product of the other two. These medians follow whichever modes still carry the heat, so more scattering can raise them.", "Branches are counted from the lowest at each wavevector.", "The phonons' mesh has 275 wavevectors, and a listed mode's share of the heat is that of all its equivalent wavevectors together. The modes nearest Γ also stand for the longer waves that the mesh misses, so their shares, and those of the lowest frequencies, depend on the mesh.", "Tunnelling between branches is in the conductivity, and is left out of the shares of the heat and of the medians.", "Wavevectors q are in the reciprocal axes of the conventional cell.", "The values leave out spin–orbit coupling.", "The remaining notes are on the crystal's structure and ground state.", "The gap in r²SCAN is typically 20 to 30% too narrow, by our tests."], "caution": "Some of these results are doubtful; see the notes after them.", "values": {"conductivity_W_per_m_K": 1.1, "conductivity_by_axis_W_per_m_K": {"a": 1.1, "b": 1.1, "c": 1.2}, "isotopically_pure_conductivity_W_per_m_K": 1.1, "conductivity_in_100_nm_grains_W_per_m_K": 0.87, "conductivity_by_axis_within_one_100_nm_grain_W_per_m_K": {"a": 0.85, "b": 0.85, "c": 0.9}, "frequency_below_which_heat_is_carried_in_100_nm_grains_cm-1": {"50%": 30, "90%": 125}, "percent_of_heat_by_the_lowest_three_branches_in_100_nm_grains": 54, "lattice_thermal_diffusivity_mm2_per_s": 0.64, "isochoric_heat_capacity_MJ_per_m3_K": 1.71, "heat_carriers": {"median_free_path_nm": 20, "median_speed_km_per_s": 1.5, "median_lifetime_ps": 11, "percent_of_heat_capacity_that_carries_half_the_heat": 0.75}, "frequency_below_which_heat_is_carried_cm-1": {"50%": 25, "90%": 97}, "percent_of_heat_by_frequency_cm-1": {"0 to 25": 51, "25 to 50": 28, "50 to 75": 7, "75 to 100": 5, "100 to 125": 2, "125 to 150": 1, "150 to 175": 1, "175 to 200": 0, "200 to 225": 1, "225 to 250": 1, "over 250": 4}, "percent_of_heat_by_branch": {"1": 24, "2": 19, "3": 20, "4": 6, "5": 3, "6": 2, "7 to 84": 26}, "modes_that_carry_the_most_heat": [{"branch": 3, "at": "q = (1/5, 0, 0)", "equivalent_wavevectors": 4, "frequency_cm-1": 16, "speed_km_per_s": 2.6, "lifetime_ps": 39, "percent_of_heat": 4.9}, {"branch": 1, "at": "q = (1/5, 0, 1/11)", "equivalent_wavevectors": 8, "frequency_cm-1": 12, "speed_km_per_s": 1.4, "lifetime_ps": 64, "percent_of_heat": 4.3}, {"branch": 2, "at": "q = (1/5, 0, 0)", "equivalent_wavevectors": 4, "frequency_cm-1": 10, "speed_km_per_s": 1.8, "lifetime_ps": 58, "percent_of_heat": 3.5}, {"branch": 3, "at": "q = (0, 0, 1/11)", "equivalent_wavevectors": 2, "frequency_cm-1": 21, "speed_km_per_s": 2.8, "lifetime_ps": 36, "percent_of_heat": 3.3}, {"branch": 1, "at": "q = (1/5, 0, 0)", "equivalent_wavevectors": 4, "frequency_cm-1": 10, "speed_km_per_s": 1.8, "lifetime_ps": 53, "percent_of_heat": 3.2}, {"branch": 2, "at": "q = (1/5, 1/5, 1/11)", "equivalent_wavevectors": 8, "frequency_cm-1": 16, "speed_km_per_s": 1.4, "lifetime_ps": 44, "percent_of_heat": 2.9}, {"branch": 1, "at": "q = (2/5, 1/5, 0)", "equivalent_wavevectors": 8, "frequency_cm-1": 15, "speed_km_per_s": 2.1, "lifetime_ps": 24, "percent_of_heat": 2.9}, {"branch": 2, "at": "q = (1/5, 0, 1/11)", "equivalent_wavevectors": 8, "frequency_cm-1": 16, "speed_km_per_s": 1.8, "lifetime_ps": 25, "percent_of_heat": 2.8}], "heat_capacity_weighted_anharmonic_linewidth_percent_of_frequency": 4.5, "cubic_forces_at_classical_thermal_displacements_percent_of_harmonic": 19, "four_phonon_percent_of_heat_carrying_phonons_scattering": 14, "tunnelling_percent_of_conductivity": 17}, "structure": {"cell": {"a": 11.906, "c": 4.343}, "sites": [["Ba", "4g", 0.1361, 0.6361, 0], ["Hg", "8j", 0.078, 0.1727, 0.5], ["O", "8j", 0.086, 0.7714, 0.5], ["Cl", "2a", 0, 0, 0], ["Cl", "2c", 0, 0.5, 0.5], ["Cl", "4g", 0.329, 0.829, 0]], "relaxed_in": "r²SCAN", "starting_structure": "a calculated one from the Materials Project"}, "ground_state": {"method": "r²SCAN", "program": "dft", "energy_above_hull_meV_per_atom": 0, "magnetic_order": "none"}, "notes_on_the_results": {"notes": ["The conductivity would be 14% higher without four-phonon scattering, and unchanged in the relaxation-time approximation.", "Our own correction for the longest sound waves, which phono3py's mesh samples poorly, gives 12% of the conductivity.", "The grains' walls are taken to scatter every phonon. The conductivity in grains includes 0.19 W/(m K) of tunnelling, which was calculated again with the walls' scattering added to the modes' widths. The values by axis within one grain include tunnelling.", "Tunnelling isn't calculated again for the mean values without four-phonon scattering and with one isotope of each element, but is held at 0.19 W/(m K).", "By the fitted force constants, the lowest optical mode at Γ is 41 cm⁻¹, moving the atoms mostly along c, with 79% of its kinetic energy on Hg and 15% on Ba; and the lowest mode of the waves that double the cell, at M, is 15 cm⁻¹, moving the atoms mostly perpendicular to c, with 71% of its kinetic energy on Hg and 16% on Ba. Under 40 cm⁻¹ the fit can be off by tens of cm⁻¹, and can hide a weak instability. A mode can be low because its atoms are heavy, so these shares needn't show which atom is held most loosely.", "At 300 K its phonons are strongly damped. Heat then also shifts their frequencies, which is left out, and can change the value by a third or more.", "A separate calculation of its harmonic spectrum, by frozen waves, found no imaginary mode at its own wavevectors."]}, "run_times": {"this_property": ["Drawing of randomly displaced supercells: 2 s on 4 vCPUs (AMD EPYC).", "r²SCAN single point, 48 runs: from 9 s (112 atoms, 1 k-point) to 38 s (140 atoms, 4 k-points) on 16 vCPUs, summing to 14 min.", "r²SCAN single point, 6 runs (84 atoms, 1 k-point): 20 to 24 s each on 4 vCPUs (AMD EPYC), summing to 2.1 min.", "r²SCAN DFPT permittivity and Born charges with their ground state (28 atoms, 24 k-points, further k-points of its own for the field's response): 44 s on 16 vCPUs (AMD EPYC).", "phono3py and FourPhonon, phonon Boltzmann transport with three-phonon scattering and randomly sampled four-phonon processes, after a fit of force constants to given forces (28 atoms, 275 three-phonon q-points): 7.7 min on 16 vCPUs (AMD EPYC).", "Together these used 6.1 vCPU-hours."]}}